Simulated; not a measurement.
{"formula": "Sr6CaSn(BO3)6", "space_group": "R-3", "property": "Seebeck coefficient against doping and temperature", "of": {"carriers": "electrons"}, "method": {"name": "Boltzmann equation at a constant relaxation time, on HSE06's bands with spin–orbit coupling, as our own script fitted them to its levels and r²SCAN's", "program": "The DFT code and BoltzTraP2 26.3.1", "known_error": "In our only tests with gaps over 1 eV in r²SCAN, on three oxides and TiCoSb, whose gaps reach 2.2 eV, it fell short of all 14 measured coefficients, typically by a third."}, "notes": ["BoltzTraP2 interpolated the bands from 69 k-points that symmetry leaves distinct, and misses further points near the edges by about 3 meV.", "Each mass is that of one parabolic band with as many electrons and the same conductivity or Seebeck coefficient.", "The values without an axis are for grains of all orientations side by side.", "While one sign of carrier conducts, the coefficient depends on how the relaxation time changes with energy, and not on its length. The second set of values has scattering in proportion to the density of states, which in doped crystals missed measurements by more, nearly always falling short, and sometimes had the wrong sign.", "The highest power factor is sought among the dopings of 10¹⁷ to 10²¹ per cm³ that give the coefficient the carriers' own sign, and leave the Fermi level within 0.5 eV of the gap.", "Doping only moves the Fermi level in the static crystal's bands, which is crude at 10²¹ per cm³. Phonon drag and polarons are left out, and whether the crystal can be so doped or so heated isn't calculated.", "The remaining notes are on the crystal's structure and ground state.", "The gap in r²SCAN is typically 20 to 30% too narrow, by our tests."], "values": {"net_doping_per_cm3": [1e+18, 1e+19, 1e+20, 1e+21], "seebeck_coefficient_microvolt_per_K": {"300 K": [-435, -242, -86, -17], "600 K": [-526, -330, -149, -31], "900 K": [-579, -382, -193, -42]}, "seebeck_coefficient_with_scattering_by_density_of_states_microvolt_per_K": {"300 K": [-383, -194, -53, 11], "600 K": [-472, -276, -102, 17], "900 K": [-522, -325, -138, 13]}, "seebeck_coefficient_by_axis_microvolt_per_K": {"a": {"300 K": [-435, -242, -86, -19], "600 K": [-527, -331, -151, -36], "900 K": [-581, -384, -196, -48]}, "c": {"300 K": [-434, -241, -85, -12], "600 K": [-524, -328, -147, -19], "900 K": [-575, -377, -188, -27]}}, "conductivity_over_relaxation_time_1e18_per_ohm_m_s": {"300 K": [0.043, 0.42, 3.9, 25], "600 K": [0.04, 0.39, 3.7, 23], "900 K": [0.036, 0.36, 3.4, 21]}, "conductivity_over_relaxation_time_by_axis_1e18_per_ohm_m_s": {"a": {"300 K": [0.043, 0.42, 4.0, 26], "600 K": [0.04, 0.4, 3.8, 25], "900 K": [0.037, 0.36, 3.5, 22]}, "c": {"300 K": [0.042, 0.42, 3.9, 22], "600 K": [0.039, 0.39, 3.6, 20], "900 K": [0.035, 0.35, 3.3, 18]}}, "fermi_level_above_the_conduction_band_bottom_eV": {"300 K": [-0.07, 0.0, 0.11, 0.44], "600 K": [-0.19, -0.06, 0.09, 0.43], "900 K": [-0.33, -0.15, 0.05, 0.41]}, "conductivity_mass_in_electron_masses": {"300 K": [0.66, 0.67, 0.71, 1.1], "600 K": [0.71, 0.72, 0.76, 1.2], "900 K": [0.78, 0.78, 0.83, 1.4]}, "seebeck_mass_in_electron_masses": {"300 K": [0.64, 0.64, 0.65, 0.57], "600 K": [0.65, 0.65, 0.65, 0.52], "900 K": [0.65, 0.65, 0.65, 0.47]}, "highest_power_factor_over_relaxation_time_1e10_W_per_m_K2_s": {"300 K": 3.2, "600 K": 8.3, "900 K": 13}, "doping_at_that_power_factor_per_cm3": {"300 K": 4e+19, "600 K": 1e+20, "900 K": 2e+20}, "seebeck_coefficient_at_that_power_factor_microvolt_per_K": {"300 K": -137, "600 K": -144, "900 K": -159}, "gap_of_these_bands_eV": 5.88}, "structure": {"cell": {"a": 12.309, "c": 9.203}, "sites": [["Sr", "18f", 0.034, 0.466, 0.3078], ["Ca", "3a", 0, 0, 0], ["Sn", "3b", 0, 0, 0.5], ["B", "18f", 0.0575, 0.1929, 0.2402], ["O", "18f", 0.0091, 0.2636, 0.188], ["O", "18f", 0.031, 0.8675, 0.1598], ["O", "18f", 0.0362, 0.1587, 0.388]], "relaxed_in": "r²SCAN", "starting_structure": "a calculated one from the Materials Cloud three-dimensional crystals database, as copied in the data set Massive Atomic Diversity"}, "ground_state": {"method": "r²SCAN", "program": "dft", "energy_above_hull_meV_per_atom": 0, "magnetic_order": "none"}, "notes_on_the_results": {"notes": ["The bands are r²SCAN's, corrected by a fit to HSE06's own levels at 36 k-points. Near the edges the fit misses a point that is left out of it by about 2 meV, on average.", "The bands have a gap of 5.88 eV, against a gap of 4.76 eV in r²SCAN with spin–orbit coupling.", "Within 0.3 eV of their bottom, the conduction bands have minima at Γ (one valley)."]}, "run_times": {"this_property": ["r²SCAN+SOC single point with band energies, 5 runs (32 atoms, 3×3×3 k-mesh): from 15 s (bands at 3 k-points) to 49 s (bands at 42 k-points) on 16 vCPUs (AMD EPYC), summing to 2.6 min.", "Gaussian-process model of a hybrid's correction to the bands, 3 runs: 1 to 2 s each on 4 vCPUs (AMD EPYC), summing to 5 s.", "HSE06+SOC single point with band energies, 5 runs (32 atoms, 3×3×3 k-mesh, bands at 6 k-points, light settings): 4.4 to 5.7 min each on 16 vCPUs (AMD EPYC), summing to 25 min.", "BoltzTraP2, band interpolation and Boltzmann transport (32 atoms, 19 bands, 69 irreducible k-points): 5 s on 4 vCPUs (AMD EPYC).", "BoltzTraP2, band interpolation and search for valleys (32 atoms, 19 bands, 69 irreducible k-points): 2 s on 4 vCPUs (AMD EPYC).", "Together these used 7.4 vCPU-hours."]}}